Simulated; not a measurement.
{"formula": "Ba2FeO4", "space_group": "Pnma", "property": "lattice thermal conductivity", "of": {"temperature_K": 300}, "method": {"name": "harmonic phonons by finite displacements in r²SCAN+U", "program": "Our DFT code for the forces and phonopy 4.13 for the interpolation, with our own scripts for the force constants and sums", "known_error": "In our tests of r²SCAN, 11 of 136 crystals with a measured structure had an imaginary mode, and in 7 crystals whose lowest mode was at 20i to 73i cm⁻¹, VASP's lay within 9 cm⁻¹ of it."}, "notes": ["Its magnetic state has less symmetry than its space group, as has any distortion that comes with it, which can split modes, and where it makes two kinds of one named point, the softer is listed.", "Wavevectors q are in the reciprocal axes of the conventional cell.", "The remaining notes are on the crystal's structure and ground state.", "In our tests on oxides, the gap in r²SCAN with a U missed measured ones by 0.5 eV on average, and was about as often too wide as too narrow.", "r²SCAN+U can choose the wrong magnetic order, or give one to a crystal that really has none."], "caution": "Some of these results are doubtful; see the notes after them.", "structure": {"cell": {"a": 7.663, "b": 5.988, "c": 10.262}, "sites": [["Ba", "4c", 0.0034, 0.25, 0.197], ["Ba", "4c", 0.151, 0.25, 0.5789], ["Fe", "4c", 0.2196, 0.25, 0.9182], ["O", "4c", 0.3302, 0.25, 0.0737], ["O", "4c", 0.4912, 0.25, 0.6124], ["O", "8d", 0.2103, 0.0131, 0.3582]], "relaxed_in": "r²SCAN+U (U = 2.5 eV on Fe)", "starting_structure": "a guess, made by putting other elements into another crystal's structure, and relaxing or resizing it with learned potentials"}, "values": {"conductivity_W_per_m_K": null}, "ground_state": {"method": "r²SCAN+U", "program": "our DFT code", "energy_above_hull_meV_per_atom": 39, "magnetic_order": "antiferromagnetic"}, "notes_on_the_results": {"notes": ["No conductivity was calculated, since the Boltzmann equation needs every phonon to be real.", "There are imaginary modes at 1 of the 8 wavevectors that were calculated. The lowest calculated mode is 25i cm⁻¹ at q = (0, 0, 1/2). It has 63% of its kinetic energy on Ba and 28% on O, and moves the atoms mostly along b. O moves furthest. So the crystal would distort at 0 K, unless zero-point motion prevents it. Heat can make such a structure stable, which harmonic phonons can't show.", "The remaining notes are on the crystal's structure and ground state.", "The crystal lies 39 meV per atom above another structure of this formula, one from our own calculations in space group Cmce.", "In rougher runs, whose k-points may differ, another magnetic order lies only 2.6 meV per Fe above the one that is given, and has a gap in r²SCAN+U that is about 0.3 eV narrower."]}, "run_times": {"this_property": ["Our DFT code, r²SCAN+U single point, 190 runs (spin-polarised): from 71 s (56 atoms, 32 k-points) to 9.8 min (112 atoms, 16 k-points) on 16 vCPUs, summing to 15 h.", "Our DFT code, PBEsol+U single point, 5 runs (56 atoms, spin-polarised): from 16 s (12 k-points) to 47 s (54 k-points) on 16 vCPUs (Intel Xeon), summing to 2.3 min.", "Our DFT code, PBEsol+U search for the lowest filling of the orbitals, 2 runs (56 atoms, 4 k-points, spin-polarised, light settings): 57 s to 1.7 min each on 4 vCPUs (Intel Xeon).", "Our DFT code, PBEsol+U relaxation, 2 runs (56 atoms, 12 k-points, spin-polarised): 36 s (4 steps) and 43 s (6 steps) on 16 vCPUs (Intel Xeon).", "Our DFT code, PBEsol+U single point with band energies, 2 runs (56 atoms, 54 k-points, spin-polarised): 1.7 min (bands at 55 k-points) and 2.2 min (bands at 28 k-points) on 16 vCPUs (Intel Xeon).", "Our DFT code, PBEsol+U DFPT permittivity and Born charges with their ground state (56 atoms, 24 k-points, further k-points of its own for the field's response, spin-polarised): 7.2 min on 16 vCPUs (Intel Xeon).", "phonopy, phonon spectrum and thermal properties from given force constants (28 atoms): 10 s on 4 vCPUs (AMD EPYC).", "phonopy, phonon density of states from given force constants (28 atoms): 4 s on 4 vCPUs (AMD EPYC).", "Together these used 240 vCPU-hours."]}}